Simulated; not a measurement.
{"formula": "Li3BN2", "space_group": "P4_2/mnm", "property": "refractive index and optical absorption", "method": {"name": "r²SCAN by independent particles, moved to HSE06's gap, without excitons, local fields, phonons or spin–orbit coupling", "program": "dft", "known_error": "In our tests on 54 crystals with direct gaps over 1.2 eV, it missed the refractive index measured below the gap by 3% on average, while Abbe numbers were about a quarter too high, and absorption near the edge was often only half the measured."}, "notes": ["Local fields, which are strong in a molecule or a molecular ion, would lower the index most along its bonds, and can halve the birefringence.", "Coordinates of k are in the reciprocal axes of the conventional cell.", "The remaining notes are on the crystal's structure and ground state.", "The gap in r²SCAN is typically 20 to 30% too narrow, by our tests."], "structure": {"cell": {"a": 4.631, "c": 5.183}, "sites": [["Li", "2a", 0, 0, 0], ["Li", "4d", 0, 0.5, 0.25], ["B", "2b", 0, 0, 0.5], ["N", "4f", 0.2956, 0.2956, 0]], "relaxed_in": "r²SCAN", "starting_structure": "a measured one from the Crystallography Open Database"}, "values": {"refractive_index_at_long_wavelengths": 1.92, "electronic_permittivity": 3.67, "refractive_index_at_589_nm": 1.96, "refractive_index_at_589_nm_by_polarisation": {"across c": 2.0, "along c": 1.88}, "birefringence_at_long_wavelengths": 0.112, "birefringence_at_589_nm": 0.119, "abbe_number": 28, "onset_of_direct_absorption_at_1_per_μm_eV": 5.24, "onset_above_band_gap_eV": 0.57, "onset_of_direct_absorption_at_10_per_μm_eV": 5.58, "direct_absorption_at_589_nm_per_μm": 0, "efficiency_of_an_ideal_solar_cell_0.5_μm_thick_by_direct_absorption_percent": 0.0}, "ground_state": {"method": "r²SCAN", "program": "dft", "energy_above_hull_meV_per_atom": 0, "magnetic_order": "none"}, "notes_on_the_results": {"notes": ["Every transition is moved up by 0.65 eV, which makes the least direct gap 5.24 eV, as in HSE06. The band gap in HSE06 is 4.67 eV, and without phonons nothing is absorbed between the two.", "The transition across r²SCAN's least direct gap, at a point near k = (0.14, 0.14, 0), is allowed: its Kane energy 2|p|²/m is 1.52 eV, as a mean over polarisations (0.00 across c and 4.6 along c).", "Some polarisation reaches 1 per μm at 5.24 eV, and at 5.57 eV all of them do, a spread of 0.34 eV. By axis, it is first reached at 5.57 eV across c and 5.24 eV along c.", "Up to 12 eV, the mean ε₂, smoothed, has peaks of 7.0 at 6.7 eV and 6.0 at 8.0 eV.", "The onsets share the error of HSE06's gap. In our tests on crystals other than halides to which it gave 4 to 6 eV, HSE06 missed 14 measured band gaps by 0.4 eV on average, nearly always too narrow, and 28 edges of absorption by as much, either way."]}, "run_times": {"this_property": ["HSE06 single point with band energies (12 atoms, 54 k-points, bands at 7 k-points): 6 s on 16 vCPUs (AMD EPYC).", "r²SCAN single point with independent-particle optics, 2 runs (12 atoms, 150 k-points): 6 s (1 k-point for the optics, 20 empty bands) and 45 s (29 empty bands) on 4 vCPUs (AMD EPYC).", "Together these used 5.0 vCPU-minutes."]}}